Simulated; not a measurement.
{"film": "RhAl", "face": "RhAl(110)", "precursor": "Rh(acac)3", "co_reactants": ["Al(N(CH3)2)3", "H2"], "abbreviations": {"Hacac": "acetylacetone (enol), C5H8O2", "acac": "acetylacetonate, C5H7O2"}, "about": "A calculated cycle of thermal atomic layer deposition (ALD), in growth on one face of the film itself, so it says nothing of nucleation on another material. Its values are calculated, and use a measurement only where they say so. The precursor and the process may never have been tried, and volatility wasn't calculated. * marks an adsorbed species, (g) a gas and (s) a solid. Formulas show which atoms are joined, and no multiple bonds.", "caveat": "In rev-vdW-DF2's tests of this slab with Cl, CO and an adatom, a finer k-mesh than the energies' moved an energy of adsorption by up to 0.04 eV (2.3%), a wider cell (where the site was the same) by 0.009 eV (0.5%), and more held layers by 0.06 eV (3.7%), where the percentages are of those energies' mean size.", "series": ["Thermal ALD on RhAl(110) with Al(N(CH3)2)3 and then H2, in which the metal's precursor changes", "Thermal ALD on RhAl(110) from Rh(acac)3, in which the co-reactant changes", "Thermal ALD from Rh(acac)3 and Al(N(CH3)2)3 and then H2, in which the film or its face changes"], "conditions": "Rh(acac)3 at 10 Pa for 2 s, then Al(N(CH3)2)3 at 100 Pa for 10 s, then H2 at 100 Pa for 10 s, each followed by 5 s in vacuum. Single Al(N(CH3)2)3 units are in equilibrium with larger molecules, which are taken to land as such units with no barrier.", "method": {"slab": "The slab was cut from the crystal at rev-vdW-DF2's lattice (a = 2.990 Å), and is 6.4 Å thick, with its lowest 50% of atoms held and Al and Rh outermost. In rev-vdW-DF2 it had the lowest surface energy of 8 endings of 5 low-index faces that aren't polar, each in its smallest cell, at chemical potentials midway between those of the film's equilibria with its two neighbouring solids.", "dft": "Plane-wave PAW DFT in our DFT code. Each adsorbed fragment and each step was calculated alone on a slab about 11 to 14 Å wide. Learned potentials proposed poses and paths, and rev-vdW-DF2 gave the structures and the adsorbates' harmonic vibrations. r²SCAN+rVV10, optB88-vdW and RPBE are single points on those. optB88-vdW is close kin to rev-vdW-DF2, so their agreement shows little. RPBE has no dispersion, and can leave a molecule unbound on those structures, which acts as a false barrier to its landing, so its kinetics means little for bulky precursors.", "network": "The steps were listed by rule: the loss of each ligand, the scissions of small fragments, chosen transfers of H and of ligands, and the ways to volatile products. A step outside that list may be faster. A metal complex or silane that any of our cycles doses is taken only in the pose in which it lands, even where a step makes it on the face. Some have a form that is lower by 0.2 to about 2 eV, so such a step can be far too slow. A larger ligand breaks down only by the one or two routes that a rough search with the learned potential PET-MAD found easiest, and takes H in one order. That choice matters: for one Ru precursor, adding other cycles' carbon fragments cut the growth 7 to 600 times, and the precursor's own deposition thousands of times. The co-reactant by itself runs on all this cycle's steps, which depend on the precursor's ligands, so its own deposit, and whether growth counts as self-limited, can differ greatly between cycles on one face.", "rates": "Harmonic transition-state theory, on the adsorbates' own modes less a saddle's lowest, with those under 50 cm⁻¹ raised to that, and ideal gases with their full entropy. There's no tunnelling, and equivalent paths count once. Diffusion and a molecule's landing in its adsorbed state are assumed to have no barrier. An atom joins or leaves a solid, with no barrier, as a bare adatom. On a flat face a lone one usually lies well above the solid, so the last ligand may leave more easily at a real step or island. A metal atom can also do so with one of the face's O, as at a kink, and in a further run with one halogen. Either can give etching, which may or may not be real. Where DFT's layers of a compound film's own elements, or of Al or Zn, gather into islands, atoms also pass straight between those and the solids, which can speed etching as well as growth, though a step's values are a lone adatom's. Other atoms first have to leave theirs.", "simulation": "Our own mean-field rate equations, with 15 sites a nm² and nothing fitted to measurements, ran from the clean face for up to 100 cycles. Residues can go on building up for thousands, so even a growth that isn't marked as still changing may later fall, or stop. By-products never return, one with a metal, Si or B but no C or H leaves no faster than its vapour pressure in that functional allows (where it isn't also a reactant, and the calculated solids and 100 Pa of O2 can make it up; RPBE's is often many powers of ten above the others', and can give false etching), and the face keeps its structure. In a cycle, residues stay on top and block the face, and a solid that their chemical potentials favour is only noted. The precursor was also run by itself, on the steps that all its cycles on this face share, and once more with its metal's carbides, nitrides, oxides and phosphides free to grow and one atomic layer of the film within reach. Any carbon of its own can also become graphite, with no barrier, in a third such run, and in no other. In those three its own O, and its N except on a nitride, are crowded as its other fragments are. No other solid has a surface of its own, so the model can miss the growth of an oxide that ends a real window. The cycles ended sooner only where they repeated exactly, or were very slow to integrate. Any others are marked as still changing if their deposit varied by over 5% plus 0.005 atoms a nm² in the last 30, unless they swing. A swing's mean can depend on the time steps. The metal and each calculated compound of the film's two elements can grow, with no barrier to nucleation or to mixing, though a bare metal atom reaches a compound only through its pure solid, and one atomic layer of the earlier film can react in each cycle, or in the whole of a reactant's run by itself. Many windows rest on that depth. Bare foreign adatoms that are under 1e-20 a site name no solid, unless the face also holds islands of them, or bare carbon chains.", "crowding": "A fragment's binding weakens as in DFT's layers of it, or of one with the same two or more atoms other than H, and steeply beyond the densest, which a small cell can make too sharp for a large ligand. Any other, and NH3, is raised by the layer's spreading pressure times its van der Waals footprint, and if it's volatile by at most its binding. Any attraction in DFT's layers is left out, unless single atoms gather into islands. A gas with a calculated vapour pressure counts as volatile above 1e-4 Pa, a sharp switch that can itself start or stop the growth. Only this cycle's own layers lend their curves, so another cycle on this face may crowd the same fragment differently. A molecule that may lie on top of the layer takes almost no room, so one that evaporates slowly can pile up past a layer. A metal complex's saddle is raised as its reactants are, and any other by the mean of its two sides. There are no hydrogen bonds between unlike species, so NH3 and H2O are hindered too much. In 5678 of our rev-vdW-DF2 calculations of a fragment or a saddle in a layer of another, made after this rule was chosen, the mean rise was 0.52 eV, and 0.80 eV by this rule, whose mean error was 0.50 eV (77% of the rises' mean size). 40% of those layers were of O, CO, Cl or F, and 75% on pure metals. A full layer can jam, since a step's products need their whole size in it, which can give a false lack of growth. Growth can be very sensitive to those sizes: making one residue 7% smaller cut one cycle's a hundredfold, and giving fragments that differ only in H their own sizes, in place of one, moved some onsets by over 200 K, in several functionals alike. The model also assumes that H crowds only H, that bare metal atoms crowd only each other, that a co-reactant's own O, N, halogen, Si, B, Al or Zn species crowd only each other (but for O beside a halide or oxide precursor), and that all the rest crowd each other. In DFT's layers those groups do crowd each other. The assumption stands in for a real layer's defects and for reactions on top of it, so the groups' amounts can add up to more than a real face holds. One further run has a single group. Where a layer was calculated in two cells, and its lone fragment binds more strongly in the wider one than in the narrower, that gain is left out, as is any smaller repulsion."}, "checks_against_measurements": ["This model missed our pass mark against published processes (70% of each outcome right, and temperatures within 50 K, better than guessing their median and 75% in order). So did an earlier version, whose cases guided its changes. It ran at its own doses, on flat faces, and is fitted to no case, but wasn't built blind to any. Growth counted, self-limited or not, at any temperature that the paper tried, unless one foreign solid stayed favoured. The figures are rev-vdW-DF2's. Its new cases are too few for a pass. Of 6 processes that grew the metal, it grew it in 3, but all of those are just old cases with one more dose. In 6 that grew an oxide or a nitride, it grew no metal, but nothing else either. For 7 precursors, its temperatures of decomposition were a mean 219 K from the published ones (42% of the absolute temperature; +162 K with its sign), or 120 K (23%; +40 K) if their carbon can become graphite, against 85 K for guessing their median. Many of the published ones are only upper bounds, and one is disputed. On the old cases, which are no test of the changes, it grew the metal in 19 of the 24 that did (RPBE in 4, and rev-vdW-DF2 in 2 if every adsorbate crowds every other), and wrongly in 3 of the 11 that didn't. It was off by 78 K (16%; +58 K) in 18 lowest reported temperatures of growth, against 47 K for guessing, and by 267 K (50%; +255 K) in 8 of decomposition, or 126 K (24%; +37 K) with graphite, against 86 K. Temperatures outside 50 to 650 °C count as those ends, and without graphite 9 of the 15 precursors didn't decompose below 650 °C. Most of the processes that grew the metal burn the ligands of Ru, Rh or Ir, and none confirms the model's growth from a chloride, or of a silicide or an aluminide.", "Against the tabulated enthalpies of 26 whole reactions of 12 precursors (halides, carbonyls and RuO₄), for each molecule of precursor, the mean absolute error was 1.57 eV (47% of the mean size) in rev-vdW-DF2, 1.59 (47%) in r²SCAN+rVV10, 1.94 (57%) in optB88-vdW and 1.76 (52%) in RPBE. Every one was too far uphill in every method, so the methods' spread doesn't show this error. VASP repeated three of them in all but RPBE, and was a further 0.05 to 0.36 eV uphill (2% to 13% of the error). In rev-vdW-DF2, 93 differences between them of over 0.3 eV (5.1 on average) were 15% off, and 95% had the right sign. So rev-vdW-DF2 missed our pass mark (0.5 eV and 15%). For 3 that burn two precursors' ligands, the mean absolute error was 5.53 eV (8.9% of the mean size) in rev-vdW-DF2, 4.46 (7.1%) in r²SCAN+rVV10, 5.67 (9.1%) in optB88-vdW and 4.88 (7.8%) in RPBE. So rev-vdW-DF2 missed our pass mark (the same).", "Against 15 barriers of small molecules on Ru, Rh, Ir and NiAl, derived from measurements (three are those of functionals that match molecular beams, one of them RPBE), the mean absolute error was 0.41 eV (46% of the mean size) in rev-vdW-DF2, 0.50 (55%) in r²SCAN+rVV10, 0.35 (39%) in optB88-vdW and 0.16 (18%) in RPBE. On average rev-vdW-DF2 put the 7 from the gas 0.56 eV (77%) too low, the 5 splittings on the surface 0.29 eV (31%) too low and the 3 recombinations 0.28 eV (22%) too high. In rev-vdW-DF2, 29 differences between them of over 0.2 eV (0.87 on average) were 58% off, and 86% had the right sign. So rev-vdW-DF2 missed our pass mark (0.2 eV and 25%, with differences under 50% off and 85% right in sign). RPBE met it. Trends between faces are barely tested. No measured case had a halogen, a precursor or a large ligand, or was on Mo or a silicide.", "Against 9 binding energies of H, O and small molecules on Ru, Rh and Ir, derived from measurements, the mean absolute error was 0.33 eV (29% of the mean size) in rev-vdW-DF2, 0.49 (43%) in r²SCAN+rVV10, 0.33 (29%) in optB88-vdW and 0.29 (25%) in RPBE. In rev-vdW-DF2, all of them were too strong. RPBE's error is mostly that of NH₃ and two alkanes, which it binds too weakly or not at all. In rev-vdW-DF2, 7 differences between them of over 0.2 eV (0.61 on average) were 25% off, and 100% had the right sign. So rev-vdW-DF2 missed our pass mark (0.2 eV and 25%, with differences under 50% off and 85% right in sign). Trends between faces are barely tested. No measured case had a halogen, a precursor or a large ligand, or was on Mo or a compound."], "this_network": {"fragments": 105, "steps": {"with a saddle": 161, "with an estimated top": 1}, "layers": 20}, "how_steps_are_given": "Each functional's list is the reaction energy and the barrier (electronic, in eV), and log10 of the rate constant per second at 200, 300 and 400 °C. All are for the bare face, and count from reactants that lie apart, so crowding changes them. A rate is the constant times each reactant's coverage, and a landing's is for one site at its dose's pressure. The bonds and the prefactor are rev-vdW-DF2's, and the prefactor goes with the electronic barrier at 300 °C. The lists of fastest steps rank only scissions, chosen transfers and desorption, and not additions or most other reverse steps, which may be faster.", "cycle": {"simulation": "rev-vdW-DF2's at 400 °C", "outcome": "growth, off the film's composition, with solid Al2O3 favoured; the deposit rises steeply with a longer dose of Al(N(CH3)2)3, to several layers", "its last cycle's balance for each Rh atom, to two figures, without traces but with side reactions, which an endless supply of gas can make huge": "Rh(acac)3(g) + 2 [Al(N(CH3)2)3]2(g) + 54 Al(N(CH3)2)3(g) → 0.066 Rh4Al13(s) + 0.028 Rh2Al5(s) + 0.34 Rh2Al9(s) + 53 Al(s) + 0.23 AlH2(acac)(g) + 0.42 CH2CCHCCH(g) + 14 CH3CHCH2(g) + 38 HN(CH3)2(g) + 66 CH3NCH2(g) + 1.1 CH3CCH(g) + 15 C2H4(g) + 2.2 C2H2(g) + 70 HCN(g) + 1.8 CO(g) + 120 H2(g) + 0.11 CH4(g) + 3.7 H2O(g)", "route": "One closed route along that cycle's net flows, for one unit of Rh2Al9. Others run beside it, so its net reaction needn't be the balance.", "net": {"reaction": "2 Rh(acac)3(g) + 9 Al(N(CH3)2)3(g) + 15/2 H2(g) → Rh2Al9(s) + 6 CH3CHCH2(g) + 27 CH3NCH2(g) + 6 C2H4(g) + 12 H2O(g)", "electronic energy, and free energy at 200, 300 and 400 °C with each gas at 1 bar, in eV": {"rev-vdW-DF2": [31.3, 2.42, -3.17, -8.71], "r²SCAN+rVV10": [34.6, 5.72, 0.13, -5.41], "optB88-vdW": [33.34, 4.46, -1.14, -6.67], "RPBE": [19.58, -9.31, -14.9, -20.43]}, "agreement": "The functionals disagree on the sign at 300 °C, where they differ by up to 15.03 eV, or 311% of its mean size.", "by_other_methods": {"about": "Enthalpy at 298 K, partly from measurement. The gases and the solid's free atoms are in each method, in Gaussians, with rev-vdW-DF2's vibrations. The atoms condense by their elements' measured enthalpies of sublimation (CRC Handbook, 2000), and a compound forms from its elements in rev-vdW-DF2. It has no spin–orbit coupling, whose lowering of a heavy atom would put deposition further downhill. No rate or simulation uses it. Against the tabulated enthalpies of 12 reductions of gaseous halides and oxides by H₂, the mean absolute error was 0.46 eV (20% of the mean size) in ωB97M-V, 0.55 (23%) in ωB97M(2) and 0.35 (15%) in CCSD(T). So ωB97M-V missed our pass mark (0.5 eV and 15%). On the 26 reactions by which the slabs' methods were checked, the mean absolute error was 0.72 eV (21% of the mean size) in ωB97M-V, 0.85 (25%) in ωB97M(2) and 0.32 (9.4%) in CCSD(T). On the 3 that burn ligands, the mean absolute error was 1.68 eV (2.7% of the mean size) in ωB97M-V, 1.68 (2.7%) in ωB97M(2) and 0.32 (2.1%) in CCSD(T) (on the 1 that gave a value). No scored case had Rh or Ir.", "enthalpy_at_25_°C_eV": {"ωB97M-V": 29.04, "ωB97M(2)": 29.8}}}, "doses": [{"dose": "Rh(acac)3", "sum": "2 Rh(acac)3(g) + 9 Al* → Rh2Al9(s) + 6 CCCHCC* + 18 H2(g) + 12 O*", "steps": [{"step": "Rh(acac)3(g) → Rh(acac)3*", "times": "2", "rev-vdW-DF2": [-1.55, 0.0, 3.6, 3.6, 3.5], "r²SCAN+rVV10": [-2.05, 0.0, 3.6, 3.6, 3.5], "optB88-vdW": [-1.6, 0.0, 3.6, 3.6, 3.5], "RPBE": [1.96, 1.96, -26.7, -23.0, -20.4]}, {"step": "Rh(acac)3* → Rh(acac)2* + acac*", "times": "2", "note": "Its top is the highest of several saddles.", "rev-vdW-DF2": [-2.33, 2.8, 4.8, 6.3], "r²SCAN+rVV10": [-2.16, 1.18, 2.0, 4.2, 5.8], "optB88-vdW": [-2.41, 0.96, 4.4, 6.2, 7.4], "RPBE": [-1.94, 0.56, 8.6, 9.7, 10.4], "bonds_at_the_saddle": "Rh–O 2.09 Å", "log10_prefactor": 14.6}, {"step": "Rh(acac)2* → Rh(CH3C(O)CC(CH3)O)(acac)* + H*", "times": "2", "rev-vdW-DF2": [0.03, 0.63, 8.0, 8.9, 9.5], "r²SCAN+rVV10": [-0.04, 0.64, 7.9, 8.8, 9.4], "optB88-vdW": [0.15, 0.77, 6.5, 7.6, 8.4], "RPBE": [-0.37, 2.8, 4.6, 5.8], "bonds_at_the_saddle": "C–H 1.79 Å", "log10_prefactor": 14.4}, {"step": "Rh(CH3C(O)CC(CH3)O)(acac)* → Rh(acac)* + CH3C(O)CC(CH3)O*", "times": "2", "rev-vdW-DF2": [-0.26, 0.54, 7.8, 8.8, 9.5], "r²SCAN+rVV10": [-0.27, 0.51, 8.1, 9.1, 9.8], "optB88-vdW": [-0.25, 0.55, 7.7, 8.8, 9.5], "RPBE": [0.06, 0.65, 6.6, 7.9, 8.7], "bonds_at_the_saddle": "Rh–C 2.87 Å", "log10_prefactor": 13.6}, {"step": "Rh(acac)* → Rh(CH3C(O)CC(CH3)O)* + H*", "times": "2", "rev-vdW-DF2": [0.01, 0.67, 7.3, 8.3, 9.0], "r²SCAN+rVV10": [0.05, 0.75, 6.5, 7.6, 8.4], "optB88-vdW": [0.12, 0.8, 6.0, 7.2, 8.1], "RPBE": [-0.03, 0.62, 7.8, 8.7, 9.4], "bonds_at_the_saddle": "C–H 1.61 Å", "log10_prefactor": 14.2}, {"step": "Rh(CH3C(O)CC(CH3)O)* → Rh* + CH3C(O)CC(CH3)O*", "times": "2", "rev-vdW-DF2": [0.08, 0.19, 10.5, 11.0, 11.3], "r²SCAN+rVV10": [0.07, 0.21, 10.3, 10.8, 11.1], "optB88-vdW": [0.04, 0.09, 11.6, 11.9, 12.1], "RPBE": [-0.11, 0.05, 12.0, 12.2, 12.4], "bonds_at_the_saddle": "Rh–C 2.74 Å", "log10_prefactor": 12.7}, {"step": "acac* → CH3C(O)CC(CH3)O* + H*", "times": "2", "rev-vdW-DF2": [-0.16, 0.47, 10.0, 10.7, 11.2], "r²SCAN+rVV10": [-0.21, 0.5, 9.7, 10.4, 11.0], "optB88-vdW": [-0.14, 0.45, 10.2, 10.9, 11.4], "RPBE": [-0.39, 0.05, 13.0, 13.1, 13.1], "bonds_at_the_saddle": "C–H 1.57 Å", "log10_prefactor": 14.9}, {"step": "CH3C(O)CC(CH3)O* → CH3CCC(CH3)O* + O*", "times": "6", "rev-vdW-DF2": [-0.23, 0.72, 5.1, 6.3, 7.2], "r²SCAN+rVV10": [-0.25, 0.76, 4.7, 6.1, 7.0], "optB88-vdW": [-0.29, 0.68, 5.6, 6.8, 7.6], "RPBE": [-0.08, 1.01, 2.0, 3.8, 5.1], "bonds_at_the_saddle": "C–O 1.73 Å", "log10_prefactor": 12.7}, {"step": "CH3CCC(CH3)O* → CH3CCCCH3* + O*", "times": "6", "rev-vdW-DF2": [0.17, 1.02, 2.2, 4.0, 5.3], "r²SCAN+rVV10": [0.12, 1.05, 1.9, 3.8, 5.1], "optB88-vdW": [0.08, 0.99, 2.5, 4.3, 5.5], "RPBE": [0.4, 1.26, -0.4, 1.9, 3.5], "bonds_at_the_saddle": "C–O 1.97 Å", "log10_prefactor": 13.0}, {"step": "CH3CCCCH3* → CH3CCCCH2* + H*", "times": "6", "rev-vdW-DF2": [-0.05, 0.73, 6.1, 7.3, 8.1], "r²SCAN+rVV10": [-0.15, 0.72, 6.2, 7.3, 8.1], "optB88-vdW": [0.05, 0.82, 5.1, 6.4, 7.4], "RPBE": [-0.06, 0.9, 4.2, 5.7, 6.7], "bonds_at_the_saddle": "C–H 1.62 Å", "log10_prefactor": 13.6}, {"step": "CH3CCCCH2* → CH3CC* + CH2C*", "times": "6", "rev-vdW-DF2": [0.27, 1.35, -0.5, 2.0, 3.7], "r²SCAN+rVV10": [0.26, 1.41, -1.1, 1.5, 3.3], "optB88-vdW": [0.25, 1.31, 0.0, 2.4, 4.0], "RPBE": [0.48, 1.46, -1.6, 1.1, 2.9], "bonds_at_the_saddle": "C–C 1.91 Å", "log10_prefactor": 13.9}, {"step": "CH3CC* → CH2CC* + H*", "times": "6", "rev-vdW-DF2": [0.47, 1.2, 1.8, 3.7, 5.1], "r²SCAN+rVV10": [0.4, 1.27, 1.1, 3.1, 4.6], "optB88-vdW": [0.57, 1.27, 1.1, 3.1, 4.6], "RPBE": [0.62, 1.29, 0.9, 3.0, 4.5], "bonds_at_the_saddle": "C–H 1.75 Å", "log10_prefactor": 14.3}, {"step": "CH2CC* → CHCC* + H*", "times": "6", "rev-vdW-DF2": [0.36, 1.1, 2.5, 4.3, 5.6], "r²SCAN+rVV10": [0.34, 1.14, 2.1, 4.0, 5.4], "optB88-vdW": [0.37, 1.13, 2.2, 4.1, 5.4], "RPBE": [0.51, 1.24, 1.1, 3.1, 4.6], "bonds_at_the_saddle": "C–H 1.72 Å", "log10_prefactor": 14.0}, {"step": "CH2C* → CHC* + H*", "times": "6", "rev-vdW-DF2": [-0.06, 0.96, 4.4, 6.0, 7.1], "r²SCAN+rVV10": [-0.22, 0.86, 5.6, 7.0, 7.9], "optB88-vdW": [0.02, 1.05, 3.5, 5.2, 6.4], "RPBE": [0.03, 1.05, 3.5, 5.2, 6.5], "bonds_at_the_saddle": "C–H 1.51 Å", "log10_prefactor": 14.5}, {"step": "CHC* → C2* + H*", "times": "6", "rev-vdW-DF2": [0.17, 1.2, 1.5, 3.6, 5.1], "r²SCAN+rVV10": [0.06, 1.19, 1.7, 3.7, 5.1], "optB88-vdW": [0.21, 1.26, 0.9, 3.1, 4.6], "RPBE": [0.25, 1.27, 0.8, 3.0, 4.6], "bonds_at_the_saddle": "C–H 1.57 Å", "log10_prefactor": 14.2}, {"step": "CHCC* + C2* → CCCHCC*", "times": "6", "rev-vdW-DF2": [-0.77, 1.09, 1.4, 3.4, 4.8], "r²SCAN+rVV10": [-0.61, 1.24, -0.2, 2.1, 3.7], "optB88-vdW": [-0.74, 1.13, 1.0, 3.1, 4.5], "RPBE": [-0.91, 1.1, 1.2, 3.3, 4.7], "bonds_at_the_saddle": "C–C 2.00 Å", "log10_prefactor": 13.0}, {"step": "2 H* → H2*", "times": "18", "rev-vdW-DF2": [0.47, 0.48, 7.8, 8.9, 9.7], "r²SCAN+rVV10": [0.49, 0.49, 7.6, 8.8, 9.6], "optB88-vdW": [0.45, 0.48, 8.0, 9.1, 9.9], "RPBE": [0.43, 0.45, 8.3, 9.3, 10.0], "bonds_at_the_saddle": "H–H 1.18 Å", "log10_prefactor": 13.2}, {"step": "H2* → H2(g)", "times": "18", "rev-vdW-DF2": [0.52, 0.52, 9.4, 10.3, 10.9], "r²SCAN+rVV10": [0.71, 0.71, 7.3, 8.5, 9.4], "optB88-vdW": [0.41, 0.41, 10.5, 11.2, 11.6], "RPBE": [0.3, 0.3, 11.7, 12.1, 12.5], "log10_prefactor": 14.8}, {"step": "Rh* → Rh(s)", "times": "2", "reaction_energy_eV": {"rev-vdW-DF2": -1.04, "r²SCAN+rVV10": -1.07, "optB88-vdW": -0.93, "RPBE": -0.76}}, {"step": "2/9 Rh(s) + Al* → 1/9 Rh2Al9(s)", "times": "9", "reaction_energy_eV": {"rev-vdW-DF2": -0.01, "r²SCAN+rVV10": -0.07, "optB88-vdW": 0.0, "RPBE": -0.24}}]}, {"dose": "Al(N(CH3)2)3", "sum": "9 Al(N(CH3)2)3(g) → 9 Al* + 27 CH3NCH2(g) + 27/2 H2(g)", "steps": [{"step": "Al(N(CH3)2)3(g) → Al(N(CH3)2)3*", "times": "9", "rev-vdW-DF2": [-2.69, 0.0, 1.7, 3.3, 4.4], "r²SCAN+rVV10": [-2.9, 0.0, 0.6, 2.4, 3.6], "optB88-vdW": [-2.85, 0.0, 1.0, 2.7, 3.9], "RPBE": [-0.83, 0.0, 4.8, 4.8, 4.7]}, {"step": "Al(N(CH3)2)3* → Al(N(CH3)2)2* + N(CH3)2*", "times": "9", "rev-vdW-DF2": [-0.05, 0.59, 7.1, 8.2, 8.9], "r²SCAN+rVV10": [-0.08, 0.61, 6.8, 8.0, 8.8], "optB88-vdW": [0.08, 0.61, 6.8, 7.9, 8.8], "RPBE": [0.06, 0.45, 8.5, 9.4, 10.0], "bonds_at_the_saddle": "Al–N 3.06 Å", "log10_prefactor": 13.3}, {"step": "Al(N(CH3)2)2* → Al(N(CH3)2)* + N(CH3)2*", "times": "9", "rev-vdW-DF2": [0.41, 0.77, 6.1, 7.5, 8.5], "r²SCAN+rVV10": [0.31, 0.7, 6.8, 8.1, 9.0], "optB88-vdW": [0.51, 0.82, 5.6, 7.0, 8.1], "RPBE": [0.2, 0.62, 7.7, 8.8, 9.6], "bonds_at_the_saddle": "Al–N 2.64 Å", "log10_prefactor": 14.3}, {"step": "Al(N(CH3)2)* → Al* + N(CH3)2*", "times": "9", "rev-vdW-DF2": [0.8, 1.16, -0.5, 1.6, 3.0], "r²SCAN+rVV10": [0.86, 1.26, -1.6, 0.7, 2.3], "optB88-vdW": [0.84, 1.18, -0.7, 1.4, 2.9], "RPBE": [1.44, 1.75, -6.8, -3.7, -1.4], "bonds_at_the_saddle": "Al–N 2.66 Å", "log10_prefactor": 11.7}, {"step": "N(CH3)2* → CH3NCH2* + H*", "times": "27", "rev-vdW-DF2": [-0.07, 0.59, 7.7, 8.6, 9.3], "r²SCAN+rVV10": [-0.07, 0.58, 7.8, 8.7, 9.3], "optB88-vdW": [0.02, 0.69, 6.6, 7.7, 8.5], "RPBE": [0.06, 0.69, 6.6, 7.7, 8.5], "bonds_at_the_saddle": "C–H 1.56 Å", "log10_prefactor": 13.8}, {"step": "CH3NCH2* → CH3NCH2(g)", "times": "27", "rev-vdW-DF2": [1.34, 1.34, 4.5, 6.8, 8.4], "r²SCAN+rVV10": [1.48, 1.48, 3.0, 5.6, 7.4], "optB88-vdW": [1.32, 1.32, 4.7, 7.0, 8.6], "RPBE": [0.33, 0.33, 13.0, 13.1, 13.1], "log10_prefactor": 18.5}, {"step": "2 H* → H2*", "times": "27/2", "values": "as above"}, {"step": "H2* → H2(g)", "times": "27/2", "values": "as above"}]}, {"dose": "H2", "sum": "6 CCCHCC* + 39 H2(g) + 12 O* → 6 CH3CHCH2(g) + 6 C2H4(g) + 12 H2O(g)", "steps": [{"step": "H2(g) → H2*", "times": "39", "rev-vdW-DF2": [-0.52, 0.0, 5.8, 5.7, 5.7], "r²SCAN+rVV10": [-0.71, 0.0, 5.8, 5.7, 5.7], "optB88-vdW": [-0.41, 0.0, 5.8, 5.7, 5.7], "RPBE": [-0.3, 0.0, 5.8, 5.7, 5.7]}, {"step": "H2* → 2 H*", "times": "39", "rev-vdW-DF2": [-0.47, 0.01, 13.0, 13.1, 13.1], "r²SCAN+rVV10": [-0.49, 0.0, 13.0, 13.1, 13.1], "optB88-vdW": [-0.45, 0.03, 13.0, 13.1, 13.1], "RPBE": [-0.43, 0.02, 13.0, 13.1, 13.1], "bonds_at_the_saddle": "H–H 1.18 Å", "log10_prefactor": 13.2}, {"step": "CCCHCC* + H* → CHCCHCC*", "times": "6", "rev-vdW-DF2": [-0.28, 0.75, 5.0, 6.4, 7.4], "r²SCAN+rVV10": [-0.28, 0.8, 4.5, 6.0, 7.1], "optB88-vdW": [-0.24, 0.77, 4.8, 6.3, 7.3], "RPBE": [-0.32, 0.74, 5.1, 6.5, 7.5], "bonds_at_the_saddle": "C–H 1.58 Å", "log10_prefactor": 13.0}, {"step": "CHCCHCC* + H* → CH2CCHCC*", "times": "6", "rev-vdW-DF2": [0.06, 0.66, 5.9, 7.1, 8.0], "r²SCAN+rVV10": [0.23, 0.71, 5.3, 6.7, 7.6], "optB88-vdW": [-0.11, 0.66, 5.8, 7.1, 8.0], "RPBE": [0.02, 0.64, 6.0, 7.3, 8.2], "bonds_at_the_saddle": "C–H 1.63 Å", "log10_prefactor": 12.9}, {"step": "CH2CCHCC* + H* → CH2CCHCCH*", "times": "6", "rev-vdW-DF2": [-0.51, 0.66, 6.0, 7.2, 8.1], "r²SCAN+rVV10": [-0.54, 0.7, 5.5, 6.9, 7.8], "optB88-vdW": [-0.49, 0.66, 6.0, 7.2, 8.1], "RPBE": [-0.56, 0.65, 6.1, 7.3, 8.2], "bonds_at_the_saddle": "C–H 1.61 Å", "log10_prefactor": 13.1}, {"step": "CH2CCHCCH* + H* → CH2CCHCCH2*", "times": "6", "rev-vdW-DF2": [-0.21, 0.65, 5.9, 7.1, 8.0], "r²SCAN+rVV10": [-0.09, 0.69, 5.5, 6.8, 7.7], "optB88-vdW": [-0.36, 0.66, 5.8, 7.0, 7.9], "RPBE": [-0.2, 0.64, 6.0, 7.2, 8.1], "bonds_at_the_saddle": "C–H 1.59 Å", "log10_prefactor": 12.8}, {"step": "CH2CCHCCH2* + H* → CH3CCHCCH2*", "times": "6", "rev-vdW-DF2": [0.1, 0.5, 7.4, 8.4, 9.1], "r²SCAN+rVV10": [0.08, 0.49, 7.5, 8.4, 9.1], "optB88-vdW": [0.05, 0.52, 7.2, 8.2, 9.0], "RPBE": [0.01, 0.47, 7.6, 8.6, 9.3], "bonds_at_the_saddle": "C–H 1.62 Å", "log10_prefactor": 12.8}, {"step": "CH3CCHCCH2* → CH3CCH* + CH2C*", "times": "6", "rev-vdW-DF2": [0.2, 1.24, 0.7, 2.9, 4.6], "r²SCAN+rVV10": [0.19, 1.31, -0.1, 2.3, 4.0], "optB88-vdW": [0.26, 1.26, 0.4, 2.8, 4.4], "RPBE": [0.04, 1.16, 1.5, 3.6, 5.1], "bonds_at_the_saddle": "C–C 2.22 Å", "log10_prefactor": 13.8}, {"step": "CH3CCH* + H* → CH3CHCH*", "times": "6", "rev-vdW-DF2": [0.43, 1.09, 1.3, 3.4, 4.9], "r²SCAN+rVV10": [0.56, 1.23, -0.1, 2.2, 3.8], "optB88-vdW": [0.38, 1.08, 1.4, 3.5, 4.9], "RPBE": [0.3, 1.04, 1.8, 3.8, 5.2], "bonds_at_the_saddle": "C–H 1.55 Å", "log10_prefactor": 13.0}, {"step": "CH3CHCH* + H* → CH3CHCH2*", "times": "6", "rev-vdW-DF2": [-0.16, 0.45, 8.0, 9.0, 9.6], "r²SCAN+rVV10": [-0.1, 0.49, 7.6, 8.6, 9.3], "optB88-vdW": [-0.26, 0.47, 7.9, 8.8, 9.5], "RPBE": [-0.25, 0.46, 8.0, 8.9, 9.6], "bonds_at_the_saddle": "C–H 1.70 Å", "log10_prefactor": 12.9}, {"step": "CH3CHCH2* → CH3CHCH2(g)", "times": "6", "rev-vdW-DF2": [1.03, 1.03, 6.9, 8.6, 9.8], "r²SCAN+rVV10": [1.19, 1.19, 5.1, 7.2, 8.6], "optB88-vdW": [0.98, 0.98, 7.4, 9.0, 10.2], "RPBE": [0.2, 0.2, 13.0, 13.1, 13.1], "log10_prefactor": 17.7}, {"step": "CH2C* + H* → CH2CH*", "times": "6", "rev-vdW-DF2": [-0.13, 0.38, 8.8, 9.6, 10.1], "r²SCAN+rVV10": [-0.15, 0.38, 8.8, 9.5, 10.1], "optB88-vdW": [-0.12, 0.38, 8.8, 9.6, 10.1], "RPBE": [-0.25, 0.38, 8.8, 9.6, 10.1], "bonds_at_the_saddle": "C–H 1.71 Å", "log10_prefactor": 12.9}, {"step": "CH2CH* + H* → C2H4*", "times": "6", "rev-vdW-DF2": [-0.27, 0.45, 8.0, 8.9, 9.6], "r²SCAN+rVV10": [-0.22, 0.49, 7.6, 8.6, 9.3], "optB88-vdW": [-0.37, 0.46, 7.9, 8.8, 9.5], "RPBE": [-0.41, 0.45, 8.1, 9.0, 9.6], "bonds_at_the_saddle": "C–H 1.71 Å", "log10_prefactor": 12.9}, {"step": "C2H4* → C2H4(g)", "times": "6", "rev-vdW-DF2": [1.1, 1.1, 5.1, 6.9, 8.2], "r²SCAN+rVV10": [1.27, 1.27, 3.3, 5.5, 7.0], "optB88-vdW": [1.03, 1.03, 5.8, 7.6, 8.8], "RPBE": [0.45, 0.45, 12.0, 12.7, 13.1], "log10_prefactor": 16.6}, {"step": "H* + O* → OH*", "times": "12", "rev-vdW-DF2": [0.38, 1.21, 0.5, 2.8, 4.3], "r²SCAN+rVV10": [0.43, 1.32, -0.6, 1.8, 3.5], "optB88-vdW": [0.4, 1.25, 0.2, 2.5, 4.1], "RPBE": [0.31, 1.19, 0.8, 3.0, 4.5], "bonds_at_the_saddle": "O–H 1.29 Å", "log10_prefactor": 13.4}, {"step": "OH* + H* → H2O*", "times": "12", "rev-vdW-DF2": [0.64, 1.16, 1.1, 3.3, 4.8], "r²SCAN+rVV10": [0.76, 1.33, -0.7, 1.8, 3.5], "optB88-vdW": [0.64, 1.16, 1.2, 3.3, 4.8], "RPBE": [0.38, 1.0, 2.9, 4.7, 6.0], "bonds_at_the_saddle": "O–H 1.39 Å", "log10_prefactor": 13.5}, {"step": "H2O* → H2O(g)", "times": "12", "rev-vdW-DF2": [0.53, 0.53, 10.1, 10.9, 11.4], "r²SCAN+rVV10": [0.6, 0.6, 9.4, 10.3, 10.9], "optB88-vdW": [0.55, 0.55, 9.9, 10.7, 11.3], "RPBE": [0.17, 0.17, 13.0, 13.1, 13.1], "log10_prefactor": 15.5}]}]}, "competing_reactions": {"fastest_steps_of_each_reactant_and_ligand": {"Rh(acac)3*": [{"step": "Rh(acac)3* → Rh(acac)3(g)", "rev-vdW-DF2": [1.55, 1.55, 5.8, 8.8, 10.8], "r²SCAN+rVV10": [2.05, 2.05, 0.5, 4.4, 7.1], "optB88-vdW": [1.6, 1.6, 5.3, 8.3, 10.4], "RPBE": [-1.96, 0.0, 13.0, 13.1, 13.1], "log10_prefactor": 22.4}, {"step": "Rh(acac)3* + H* → Rh(acac)2* + Hacac*", "note": "Its top is the highest of several saddles.", "rev-vdW-DF2": [-1.74, 1.06, 2.9, 4.9, 6.3], "r²SCAN+rVV10": [-1.48, 1.1, 2.6, 4.6, 6.1], "optB88-vdW": [-1.82, 0.95, 4.1, 5.9, 7.1], "RPBE": [-1.32, 0.77, 6.0, 7.5, 8.5], "bonds_at_the_saddle": "Rh–O 2.33 Å, O–H 2.55 Å", "log10_prefactor": 14.3}, {"step": "Rh(acac)3* → Rh(acac)2* + acac*", "values": "as above"}], "Al(N(CH3)2)3*": [{"step": "Al(N(CH3)2)3* → Al(N(CH3)2)2* + N(CH3)2*", "values": "as above"}, {"step": "Al(N(CH3)2)3* → Al(N(CH3)2)3(g)", "rev-vdW-DF2": [2.69, 2.69, -9.0, -4.1, -0.7], "r²SCAN+rVV10": [2.9, 2.9, -11.2, -6.0, -2.3], "optB88-vdW": [2.85, 2.85, -10.7, -5.5, -1.9], "RPBE": [0.83, 0.83, 10.8, 12.2, 13.1], "log10_prefactor": 19.5}], "H2*": [{"step": "H2* → 2 H*", "values": "as above"}, {"step": "H2* → H2(g)", "values": "as above"}], "acac*": [{"step": "acac* → CH3C(O)CC(CH3)O* + H*", "values": "as above"}, {"step": "acac* → CH3CCHC(CH3)O* + O*", "rev-vdW-DF2": [-0.1, 0.39, 9.0, 9.7, 10.1], "r²SCAN+rVV10": [-0.17, 0.42, 8.7, 9.4, 9.9], "optB88-vdW": [-0.17, 0.31, 9.9, 10.4, 10.7], "RPBE": [-0.15, 0.47, 8.2, 9.0, 9.5], "bonds_at_the_saddle": "C–O 1.95 Å", "log10_prefactor": 13.1}, {"step": "acac* → CH3C(CH)O* + CH3CO*", "rev-vdW-DF2": [0.08, 0.65, 6.8, 8.0, 8.8], "r²SCAN+rVV10": [-0.03, 0.63, 7.0, 8.2, 9.0], "optB88-vdW": [0.06, 0.62, 7.2, 8.3, 9.0], "RPBE": [-0.17, 0.47, 8.7, 9.5, 10.1], "bonds_at_the_saddle": "C–C 2.08 Å", "log10_prefactor": 13.7}], "N(CH3)2*": [{"step": "N(CH3)2* → CH3NCH2* + H*", "values": "as above"}]}, "the_precursor_alone": {"about": "One dose and purge of the precursor on the clean face at 400 °C, in rev-vdW-DF2's simulation.", "gases_given_off_less_taken_up_per_nm2": {"H2(g)": 2.7, "Rh(acac)3(g)": -0.28, "CO(g)": 0.0086}, "left_on_each_nm2": {"O*": 1.7, "C2*": 0.98, "CCCHCC*": 0.44, "Rh*": 0.19}, "one_of_its_routes": "Rh(acac)3(g) → Rh* + 3 CCCHCC* + 9 H2(g) + 6 O*", "steps": [{"step": "Rh(acac)3(g) → Rh(acac)3*", "values": "as above"}, {"step": "Rh(acac)3* → Rh(acac)2* + acac*", "values": "as above"}, {"step": "Rh(acac)2* → Rh(CH3C(O)CC(CH3)O)(acac)* + H*", "values": "as above"}, {"step": "Rh(CH3C(O)CC(CH3)O)(acac)* → Rh(acac)* + CH3C(O)CC(CH3)O*", "values": "as above"}, {"step": "Rh(acac)* → Rh(CH3C(O)CC(CH3)O)* + H*", "values": "as above"}, {"step": "Rh(CH3C(O)CC(CH3)O)* → Rh* + CH3C(O)CC(CH3)O*", "values": "as above"}, {"step": "acac* → CH3C(O)CC(CH3)O* + H*", "values": "as above"}, {"step": "CH3C(O)CC(CH3)O* → CH3CCC(CH3)O* + O*", "times": "3", "values": "as above"}, {"step": "CH3CCC(CH3)O* → CH3CCCCH3* + O*", "times": "3", "values": "as above"}, {"step": "CH3CCCCH3* → CH3CCCCH2* + H*", "times": "3", "values": "as above"}, {"step": "CH3CCCCH2* → CH3CC* + CH2C*", "times": "3", "values": "as above"}, {"step": "CH3CC* → CH2CC* + H*", "times": "3", "values": "as above"}, {"step": "CH2CC* → CHCC* + H*", "times": "3", "values": "as above"}, {"step": "CH2C* → CHC* + H*", "times": "3", "values": "as above"}, {"step": "CHC* → C2* + H*", "times": "3", "values": "as above"}, {"step": "CHCC* + C2* → CCCHCC*", "times": "3", "values": "as above"}, {"step": "2 H* → H2*", "times": "9", "values": "as above"}, {"step": "H2* → H2(g)", "times": "9", "values": "as above"}]}, "by_thermodynamics": {"about": "Each reactant's most favourable overall reaction by itself or with the film, whatever its rate, among the calculated solids and this network's gases, by rev-vdW-DF2's free energy at 300 °C.", "Rh(acac)3": {"reaction": "4 RhAl(s) + Rh(acac)3(g) → 2 Al2O3(s) + 5 Rh(s) + 39/4 C(s) + 21/4 CH4(g)", "electronic energy, and free energy at 200, 300 and 400 °C with each gas at 1 bar, in eV": {"rev-vdW-DF2": [-16.1, -18.18, -18.53, -18.85], "r²SCAN+rVV10": [-16.88, -18.96, -19.31, -19.63], "optB88-vdW": [-17.18, -19.26, -19.6, -19.93], "RPBE": [-12.14, -14.22, -14.56, -14.89]}, "agreement": "The functionals agree on the sign at 300 °C, where they differ by up to 5.04 eV, or 28% of its mean size."}, "Al(N(CH3)2)3": {"reaction": "4 RhAl(s) + [Al(N(CH3)2)3]2(g) → 6 AlN(s) + 4 Rh(s) + 3 C(s) + 9 CH4(g)", "electronic energy, and free energy at 200, 300 and 400 °C with each gas at 1 bar, in eV": {"rev-vdW-DF2": [-10.12, -15.53, -16.48, -17.41], "r²SCAN+rVV10": [-10.77, -16.17, -17.12, -18.06], "optB88-vdW": [-11.02, -16.42, -17.38, -18.31], "RPBE": [-9.38, -14.78, -15.74, -16.67]}, "agreement": "The functionals agree on the sign at 300 °C, where they differ by up to 1.64 eV, or 10% of its mean size."}, "H2": "none"}, "decomposition_in_the_gas": {"method": "Single points in Gaussian bases in our DFT code, on PBE0-D3(BJ) structures, for the single steps that a search with the learned potential OrbMol-v2 found likeliest. Saddles have transition-state theory's rates, and bonds that break without one a ceiling, from rejoining at every collision. The rates are for 10 Pa of the vapour in 100 Pa of N2, and are forward ones alone, so less is lost where the products rejoin. Surfaces, chains and routes of several steps aren't counted, and can be far faster. Against 5 measured rates of silanes' and aluminium alkyls' eliminations at high pressure, the rates were off by a mean factor of 18.1 in ωB97M-V, 19.8 in PBE0-D3(BJ) and 86.0 in r²SCAN-D4. As free-energy barriers, in ωB97M-V, 8 differences between them of over 0.2 eV (0.68 on average) were 29% off, and 100% had the right sign. So ωB97M-V missed our pass mark (tenfold, with differences under 50% off and 85% right in sign). No transition metal's rate was checked, nor the slowing at low pressure. These rates aren't in the simulation.", "Rh(acac)3": {"fastest_at_400_°C": "Rh(acac)3 → Rh(acac)2 + acac", "log10 of a ceiling on the calculated channels' forward rate per second at 200, 300 and 400 °C": {"ωB97M-V": [-8.3, -3.0, 0.8], "PBE0-D3(BJ)": [-8.3, -2.9, 0.8], "r²SCAN-D4": [-11.1, -5.8, -1.7], "ωB97M(2)": [-11.8, -5.9, -1.7]}}, "Al(N(CH3)2)3": {"fastest_at_400_°C": "Al(N(CH3)2)3 → AlH(N(CH3)2)2 + CH3NCH2", "doubts": ["These are the rates of the route through single Al(N(CH3)2)3 alone, and neither the vapour's rate nor a ceiling on it: at 300 °C it's mostly oligomers, which may decompose far faster by themselves.", "Some of these results are doubtful; see the notes after them."], "log10 of the calculated channels' forward rate per second at 200, 300 and 400 °C": {"ωB97M-V": [-10.5, -5.0, -1.2], "PBE0-D3(BJ)": [-9.6, -4.3, -0.5], "r²SCAN-D4": [-8.3, -3.2, 0.4], "ωB97M(2)": [-10.5, -5.0, -1.2], "CCSD(T)": [-10.8, -5.3, -1.4]}, "notes_on_the_results": {"doubts": ["The splitting of Al2(N(CH3)2)6 isn't counted as decomposition. In ωB97M-V, under 0.1% of the formula units in 10 Pa are single Al(N(CH3)2)3 at 100 °C, and 16.8% at 400 °C. The total lacks their reactions with each other, and the oligomers' own channels."]}}, "H2": {"fastest_at_400_°C": "H2 → 2 H", "log10 of a ceiling on the calculated channels' forward rate per second at 200, 300 and 400 °C": {"ωB97M-V": [-39.8, -31.6, -25.8], "PBE0-D3(BJ)": [-38.0, -30.1, -24.5], "r²SCAN-D4": [-39.4, -31.3, -25.6], "ωB97M(2)": [-39.8, -31.6, -25.8], "CCSD(T)": [-40.2, -31.9, -26.1]}}}}, "simulated_growth": {"about": "Simulated every 25 °C. Growth is the metal's atoms a nm² in the last cycle, and counts from 0.15. It's unlimited, as in chemical vapour deposition, if it's over 30 or if a dose of the precursor by itself still deposits over a quarter as much after 200 to 1,900 s of it, on the shared steps, which lack any traps or routes that this cycle's add. That deposit may then still be changing, by tenfold or more. What one reactant deposits otherwise is named at about that share, and etching is a net loss of the metal. Such rates assume an endless supply of gas. Self-limited growth needn't be saturated, since the cycle may clear the residues that stop a reactant by itself. A window is where growth is self-limited, the metal's share of the deposit is within 9 at.% of the film's, the precursor doesn't go on depositing with its residues, and no foreign solid is named. One is named only if it's favoured at the end of every dose (in unlimited growth, of the precursor's), among the elements and the incomplete set of compounds, nearly all binary, that were calculated. The face also has to hold over one atom a nm² of each of its foreign elements, even if only in whole ligands, so a solid may be favoured within a window too. Of several, the one that gains most for each of its atoms is named, though another may be more stable. Wherever growth passed those tests as self-limited, up to five cycles were also run with the precursor's dose 100 times as long, and likewise with that of any co-reactant with Al or Zn. The precursor's part of a deposit is its metal, and that co-reactant's is all the rest. Unless that part was then under 4.5 atoms a nm², or under 7.5 times the usual growth, whole runs followed with the dose 10 and 100 times as long, and one that swings gives its mean. A rise from one length to the next is steep if each usual dose's length adds over 0.15 atoms a nm², and over a quarter of the usual growth. Growth doesn't count as self-limited where that part passes 45 atoms a nm² (80 for the precursor on a metal, with a co-reactant of Si or B, or with one of Al or Zn where the precursor alone deposits under 0.15) with or after a steep rise, even if it then levels off. Where the hundredfold dose gave under 45, but over 13.5 and over 22.5 times the usual growth, a dose 1,000 times as long was run too, which counts only if its own rise is steep. All those runs start from the clean face, which a longer dose can poison sooner, so a rise can be missed. The amounts are given up to 400 °C, and not for the further runs. All four functionals put every checked deposition from a halide, a carbonyl or RuO4 too far uphill, by about half of its enthalpy's mean size, so a lack of growth, or etching, may be false even where they agree.", "doubt": "The precursor's carbon has no sink in the model's main runs, so any that stays shuts the face, and limits the growth by assumption. A lack of deposition by the precursor alone, or a window's upper end, is therefore no sign that it's stable. In the other limit, if its carbon can also become graphite with no barrier, which may be too easy, the precursor alone still stops up to 650 °C in rev-vdW-DF2. Other residues, or fragments that don't reach bare C, can still shut the face, so that is no sign of stability either. Growth counts as self-limited at 450 to 525 °C in rev-vdW-DF2, but may not be saturated, since at up to 100 K less the deposit rises steeply with a longer dose.", "rev-vdW-DF2": {"outcomes": {"50 °C": "no growth of RhAl", "75 °C": "no growth of RhAl, with solid AlN favoured", "100 to 175 °C": "no growth of RhAl, with solid Al2O3 favoured", "200 to 375 °C": "the cycles deposit an excess of the co-reactant's metal, with solid Al2O3 favoured", "400 to 425 °C": "growth, off the film's composition, with solid Al2O3 favoured; the deposit rises steeply with a longer dose of Al(N(CH3)2)3, to several layers", "450 to 650 °C": "self-limited growth, off the film's composition"}, "°C": [100, 150, 200, 250, 300, 350, 400], "Rh in a cycle": [0, 0, 0, 0.0071, 0.042, 0.078, 0.18], "Al in a cycle": [0, 0.38, 1.6, 2.4, 4.8, 5.7, 10], "Rh from the precursor alone, with no sink for its carbon": [0, 0, 0, 0, 0, 0, 0], "Rh from the precursor alone, if its residues can form solids, and its carbon graphite, with no barrier": [0, 0, 0, 0, 0, 0, 0], "atoms a nm² in a cycle with longer doses of Al(N(CH3)2)3": {"400 °C": {"times as long": [1, 10, 100], "Rh": [0.18, 0.25, 0.29], "Al": [10, 39, 63]}}, "still_changing_in_the_last_cycle": "150 °C", "C left in broken ligands by its first dose": [6.0, 6.1, 5.4, 5.1, 4.8, 4.5, 4.2], "at_175_°C_where_the_cycles_give_no_growth": {"left_on_each_nm2": {"Al*": 16, "AlH*": 4.2, "O*": 2.1, "CH3NC*": 1.8}}}, "r²SCAN+rVV10": {"outcomes": {"50 °C": "no growth of RhAl", "75 °C": "no growth of RhAl, with solid AlN favoured", "100 to 200 °C": "no growth of RhAl, with solid Al2O3 favoured", "225 to 425 °C": "the cycles deposit an excess of the co-reactant's metal, with solid Al2O3 favoured", "450 to 475 °C": "self-limited growth, off the film's composition, with solid Al2O3 favoured", "500 to 650 °C": "self-limited growth, off the film's composition"}, "°C": [100, 150, 200, 250, 300, 350, 400], "Rh in a cycle": [0, 0, 0, 0, 0.01, 0.042, 0.087], "Al in a cycle": [0, 0, 0.34, 1.8, 3.4, 5.1, 6.2], "Rh from the precursor alone, with no sink for its carbon": [0, 0, 0, 0, 0, 0, 0], "Rh from the precursor alone, if its residues can form solids, and its carbon graphite, with no barrier": [0, 0, 0, 0, 0, 0, 0], "still_changing_in_the_last_cycle": "175 °C", "C left in broken ligands by its first dose": [4.4, 8.4, 8.1, 6.8, 6.1, 5.3, 4.9], "at_200_°C_where_the_cycles_give_no_growth": {"left_on_each_nm2": {"Al*": 16, "Al(N(CH3)2)*": 3.8, "O*": 2.9, "CH3NC*": 1.0}, "most_limiting_step": "The face is still slowly filling with C, of which the doses remove less than they bring."}}, "optB88-vdW": {"outcomes": {"50 to 175 °C": "no growth of RhAl, with solid Al2O3 favoured", "200 to 425 °C": "the cycles deposit an excess of the co-reactant's metal, with solid Al2O3 favoured", "450 °C": "growth, off the film's composition, with solid Al2O3 favoured; the deposit rises steeply with a longer dose of Al(N(CH3)2)3, to several layers", "475 to 500 °C": "the cycles deposit an excess of the co-reactant's metal, off the film's composition, with solid Al2O3 favoured", "525 to 650 °C": "the cycles deposit an excess of the co-reactant's metal, off the film's composition"}, "°C": [100, 150, 200, 250, 300, 350, 400], "Rh in a cycle": [0, 0, 0, 0, 0, 0.014, 0.079], "Al in a cycle": [0, 0.12, 1.3, 1.6, 2.3, 5.7, 11], "Rh from the precursor alone, with no sink for its carbon": [0, 0, 0, 0, 0, 0, 0], "Rh from the precursor alone, if its residues can form solids, and its carbon graphite, with no barrier": [0, 0, 0, 0, 0, 0, 0], "still_changing_in_the_last_cycle": "125 to 150 °C", "C left in broken ligands by its first dose": [8.5, 7.8, 6.3, 6.3, 6.0, 5.7, 5.3], "at_175_°C_where_the_cycles_give_no_growth": {"left_on_each_nm2": {"Al*": 16, "AlH*": 3.2, "O*": 3.0, "Al(N(CH3)2)*": 2.2}, "most_limiting_step": "The face is still slowly filling with C, of which the doses remove less than they bring."}}, "RPBE": {"outcomes": {"50 to 300 °C": "no growth of RhAl", "325 °C": "no growth of RhAl, with solid C favoured", "350 to 375 °C": "no growth of RhAl, with solid Al4C3 favoured", "400 °C": "the cycles deposit an excess of the co-reactant's metal, with solid Al4C3 favoured", "425 to 650 °C": "the cycles deposit an excess of the co-reactant's metal"}, "°C": [100, 150, 200, 250, 300, 350, 400], "Rh in a cycle": [0, 0, 0, 0, 0, 0, 0], "Al in a cycle": [0, 0, 0, 0, 0.022, 0.4, 1.1], "Rh from the precursor alone, with no sink for its carbon": [0, 0, 0, 0, 0, 0, 0], "Rh from the precursor alone, if its residues can form solids, and its carbon graphite, with no barrier": [0, 0, 0, 0, 0, 0, 0], "still_changing_in_the_last_cycle": "300 to 325 °C", "C left in broken ligands by its first dose": [0, 0, 0, 0, 0, 0, 0], "at_375_°C_where_the_cycles_give_no_growth": {"left_on_each_nm2": {"Al*": 16, "Al(N(CH3)2)*": 2.1}}}, "rev-vdW-DF2, if every adsorbate crowds every other": {"50 to 650 °C": "no growth of RhAl"}}, "one_simulated_cycle": {"about": "Cycle 32 of rev-vdW-DF2's simulation at 400 °C, on each nm². Only the largest amounts are given.", "doses": [{"dose": "Rh(acac)3", "gases_given_off_less_taken_up": {"H2(g)": 1.7, "Rh(acac)3(g)": -0.18, "CO(g)": 0.011}, "left_after_its_purge": {"Al*": 16, "O*": 2.7, "AlH*": 1.6, "C2*": 0.69, "CCCHCC*": 0.21}, "change_in_solids": {"Al(s)": -0.59, "Rh2Al9(s)": 0.06}}, {"dose": "Al(N(CH3)2)3", "gases_given_off_less_taken_up": {"H2(g)": 35, "HCN(g)": 12, "CH3NCH2(g)": 12, "Al(N(CH3)2)3(g)": -9.5, "HN(CH3)2(g)": 2.3, "C2H2(g)": 0.39, "[Al(N(CH3)2)3]2(g)": -0.36}, "left_after_its_purge": {"Al*": 16, "Al(N(CH3)2)*": 4.4, "CCCHCC*": 2.7, "O*": 2.4}, "change_in_solids": {"Al(s)": 7.4}}, {"dose": "H2", "gases_given_off_less_taken_up": {"H2(g)": -16, "HN(CH3)2(g)": 4.3, "C2H4(g)": 2.6, "CH3CHCH2(g)": 2.5, "H2O(g)": 0.65, "CH3CCH(g)": 0.2, "CH2CCHCCH(g)": 0.075}, "left_after_its_purge": {"Al*": 16, "AlH*": 1.8, "O*": 1.8}, "change_in_solids": {"Al(s)": 2.6}}]}, "simulated_window_up_to_400_°C": {"rev-vdW-DF2": "none", "r²SCAN+rVV10": "none", "optB88-vdW": "none", "RPBE": "none", "agreement": "No functional has one.", "rev-vdW-DF2, if every adsorbate crowds every other": "none"}}